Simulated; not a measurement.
{"formula": "NiO2", "space_group": "P-3m1", "property": "point defect", "of": {"defect": "interstitial O"}, "method": {"name": "r²SCAN+rVV10 supercell at one k-point, searched from several starting structures in PBEsol, corrected for its size, and set against HSE06's band edges", "program": "VASP 6.6.1, with our DFT code for the band edges and the permittivity, and pydefect 0.10.1 for the correction"}, "notes": ["Charges from 0 to −2 were calculated, in a supercell of 72 atoms whose images lie 9.6 Å apart. There, at one mean-value k-point, away from Γ, VASP relaxed eleven defect structures with PBEsol, and then, with r²SCAN+rVV10, the best at each charge that the defect held. A relaxation stops, often at its first step in the second functional, once it is predicted to gain under 4 meV more in the first or 8 meV in the second, and that gain is counted. One that runs out of steps may have up to 50 meV left. The size correction (after Kumagai and Oba) uses a static permittivity of 4.5 to 17.9 by axis.", "The remaining notes are on the crystal's structure and ground state.", "The gap in r²SCAN+rVV10 is typically 20 to 30% too narrow, by our tests."], "caution": "Some of these results are doubtful; see the notes after them.", "values": {"host_band_gap_eV": 2.48, "stable_charges": [0], "further_charges_may_be_stable": true, "transition_levels": [], "formation_energy_with_fermi_level_at_valence_band_top_eV": {"0": 1.63, "-1": 4.29}, "formation_energy_with_fermi_level_in_mid_gap_eV": 1.63, "growth_for_these_energies": {"chemical_potentials_from_elements_at_0_K_eV": {"O": 0.0}, "in_equilibrium_with": ["the phases into which the crystal would decompose, in its place"]}}, "structure": {"cell": {"a": 2.772, "c": 4.335}, "sites": [["Ni", "1a", 0, 0, 0], ["O", "2d", "1/3", "2/3", 0.2168]], "relaxed_in": "r²SCAN+rVV10", "starting_structure": "a guess, made by putting other elements into another crystal's structure, and relaxing or resizing it with learned potentials"}, "ground_state": {"method": "r²SCAN+rVV10", "program": "our DFT code", "energy_above_hull_meV_per_atom": 19, "magnetic_order": "none"}, "notes_on_the_results": {"notes": ["Aligned by the mean electrostatic potential, HSE06's valence-band top lies 0.80 eV below r²SCAN+rVV10's, and its conduction-band bottom 0.49 eV above r²SCAN+rVV10's, whose gap is 1.19 eV with the supercell's settings. Unless it is said below, a deep level stays put while those edges move, so its depth changes by that edge's shift.", "The defect is neutral at every Fermi level, with no level in the gap. No negative state was found to be stable in the gap (though the crossing (0/−1) lies only 0.18 eV inside the conduction band).", "At a charge of 0, it has 1 O at 1.32 Å.", "By these energies the crystal can't form from O₂ at 1000 K and 1 bar (−1.10 eV for O), so, of the growths that its competing phases allow, the one that needs the least of that gas is taken, whether or not it is the best. These energies put the crystal 8 meV per atom above its competing phases of other formulas, which is within the functional's error, so it is taken as level with them, which narrows the chemical potentials' range or fixes them.", "No run was made at a positive charge, since the search stops where PBEsol shows no level of the defect's own for more holes, so such a state isn't ruled out.", "With the Fermi level at the valence-band top, the formation energy is 7.87 eV at a charge of −2. By these runs that charge is never stable, and in a larger cell the defect may not keep it.", "At a charge of −1, where it isn't stable, the last carriers may be the band's own, which only so small a cell holds near the defect. Only the nearest neighbours are listed, so longer bonds may be left out. The host's Ni may turn high-spin beside a defect, which wasn't sought, so lower states may have been missed. In such a compound of Ni, HSE06's gap may be too wide as well as too narrow, and the levels' depths err with it. The edges' error also passes into the formation energies of charged states, and of those with a shallow or localised carrier.", "The remaining notes are on the crystal's structure and ground state.", "The crystal's relaxation began in space group C2/m with 3 atoms in the primitive cell, and ended within 0.03 Å of the higher symmetry of space group P-3m1."], "on_the_method": {"known_error": "This sort of defect wasn't checked systematically, but donors' levels deeper than 0.1 eV were 0.4 eV from measured ones on average, and anion vacancies' 0.6 eV; formation energies were 0.5 eV off for Schottky and Frenkel pairs, nearly all in halides, and a like calculation of neutral oxygen vacancies was 0.8 eV off."}}, "run_times": {"this_property": ["Our DFT code, r²SCAN single point, 2 runs (3 atoms): 4 s (288 k-points) and 8 s (1,296 k-points) on 4 vCPUs (AMD EPYC).", "Our DFT code, r²SCAN single point with band energies, 4 runs (3 atoms): from 4 s (288 k-points, bands at 54 k-points) to 8 s (288 k-points, bands at 518 k-points) on 4 vCPUs (AMD EPYC), summing to 23 s.", "Our DFT code, HSE06 single point with band energies (3 atoms, 600 k-points, bands at 7 k-points): 34 s on 16 vCPUs (AMD EPYC).", "Our DFT code, r²SCAN DFPT Γ-point phonons, permittivity and Born charges with their ground state (3 atoms, 726 k-points, 864-point k-mesh for the field's response in a reduced basis, 2,048-point k-mesh for the sum of the electric susceptibility): 57 s on 16 vCPUs (AMD EPYC).", "pydefect, finite-size charge corrections, 7 runs: 2 to 3 s each on 4 vCPUs (AMD EPYC), summing to 15 s.", "Its runs, timed or not, include those on the perfect crystal, and any on an element, but not those behind its hull of competing phases."]}}